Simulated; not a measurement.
{"formula": "KCuS", "space_group": "Pnma", "property": "phonon spectrum", "method": {"name": "harmonic phonons by finite displacements in r²SCAN+rVV10", "program": "The DFT code for the forces and phonopy 4.13 for the interpolation, with our own scripts for the force constants and sums", "known_error": "In our tests of r²SCAN on insulators without moments, the highest optical frequency at Γ, without any longitudinal shift, was typically 1.3% from the measured one (91 crystals) and the entropy at 298 K 1.2% (62), with nine in ten within about 6 and 4%, but one soft polar mode was 30% too low."}, "notes": ["The force constants are from frozen waves at 8 distinct wavevectors, on a superlattice that is at least 10 Å across.", "The LO–TO splitting is from Born charges and ε∞ found by perturbation theory with r²SCAN.", "The optical frequencies at Γ are without the shift of the longitudinal modes.", "The sums over the modes are given whether or not the crystal survives to each temperature, and leave out anharmonicity and thermal expansion.", "An instability between the calculated wavevectors could be missed, as could a weak one to a uniform strain.", "The Debye temperature is that of a Debye spectrum with the same mean frequency, and can lie far from the usual one, which rests on the sound waves.", "The dispersion's lines are in the reciprocal axes of the conventional cell, and run from Γ up to the wave that doubles the primitive cell. A point with * is interpolated, which is least sure for the lowest branches, and can make a real mode imaginary. At ζ = 0 the longitudinal modes have their shift for that direction.", "Wavevectors q are in the reciprocal axes of the conventional cell.", "The remaining notes are on the crystal's structure and ground state.", "A real form can lie above another if it is made at high pressure or temperature. DFT can also misrank two forms, as r²SCAN puts rutile above anatase, and hcp Co above bcc.", "r²SCAN+rVV10 puts Cu's and Ag's filled d levels too high, so such a compound's gap is typically 0.6 to 1.1 eV too narrow, and can close."], "structure": {"cell": {"a": 10.629, "b": 5.224, "c": 6.179}, "sites": [["K", "4c", 0.1556, 0.25, 0.4791], ["Cu", "4a", 0, 0, 0], ["S", "4c", 0.4114, 0.25, 0.7278]], "relaxed_in": "r²SCAN+rVV10", "starting_structure": "a calculated one from the Materials Project"}, "values": {"has_imaginary_modes": false, "highest_frequency_cm-1": 432, "optical_frequencies_at_gamma_cm-1": [23, 41, 62, 65, 89, 91, 91, 95, 96, 97, 99, 102, 102, 111, 126, 128, 135, 137, 138, 148, 149, 177, 184, 195, 200, 286, 287, 351, 354, 367, 367, 422, 425], "highest_longitudinal_frequency_at_gamma_cm-1": 432, "frequencies_at_zone_boundary_cm-1": {"q = (1/2, 0, 0)": [16, 16, 27, 27, 43, 43, 77, 77, 91, 91, 96, 96, 104, 104, 108, 108, 116, 116, 132, 132, 136, 136, 149, 149, 178, 178, 209, 209, 287, 287, 353, 353, 367, 367, 425, 425], "q = (1/2, 0, 1/2)": [31, 31, 33, 33, 50, 50, 66, 66, 90, 90, 98, 98, 102, 102, 103, 103, 122, 122, 138, 138, 138, 138, 148, 148, 172, 172, 201, 201, 286, 286, 356, 356, 368, 368, 426, 426], "q = (0, 0, 1/2)": [33, 33, 34, 34, 43, 43, 71, 71, 90, 90, 98, 98, 102, 102, 102, 102, 119, 119, 136, 136, 138, 138, 149, 149, 174, 174, 202, 202, 286, 286, 355, 355, 368, 368, 427, 427], "q = (0, 1/2, 1/2)": [36, 36, 45, 45, 72, 72, 74, 74, 94, 94, 99, 99, 103, 103, 109, 109, 114, 114, 126, 126, 130, 130, 136, 136, 182, 182, 191, 191, 316, 316, 318, 318, 402, 402, 402, 402], "q = (0, 1/2, 0)": [40, 40, 52, 52, 79, 79, 79, 79, 94, 94, 95, 95, 102, 102, 109, 109, 114, 114, 120, 120, 126, 126, 144, 144, 181, 181, 192, 192, 316, 316, 318, 318, 402, 402, 404, 404], "q = (1/2, 1/2, 1/2)": [49, 49, 49, 49, 68, 68, 68, 68, 95, 95, 95, 95, 106, 106, 106, 106, 120, 120, 120, 120, 134, 134, 134, 134, 187, 187, 187, 187, 317, 317, 317, 317, 402, 402, 402, 402], "q = (1/2, 1/2, 0)": [49, 49, 49, 49, 77, 77, 77, 77, 94, 94, 94, 94, 106, 106, 106, 106, 118, 118, 118, 118, 132, 132, 132, 132, 188, 188, 188, 188, 317, 317, 317, 317, 403, 403, 403, 403]}, "dispersion_cm-1": {"(ζ, 0, 0)": {"ζ = 0": [0, 0, 0, 23, 44, 62, 65, 89, 91, 91, 95, 96, 99, 102, 102, 106, 111, 127, 128, 135, 137, 138, 148, 150, 177, 184, 195, 219, 286, 287, 351, 354, 367, 367, 425, 426], "ζ = 1/4*": [9, 14, 21, 22, 38, 59, 69, 83, 91, 91, 95, 97, 101, 102, 104, 110, 110, 123, 127, 135, 137, 138, 148, 150, 176, 182, 200, 216, 286, 287, 352, 354, 367, 367, 425, 426], "ζ = 1/2": [16, 16, 27, 27, 43, 43, 77, 77, 91, 91, 96, 96, 104, 104, 108, 108, 116, 116, 132, 132, 136, 136, 149, 149, 178, 178, 209, 209, 287, 287, 353, 353, 367, 367, 425, 425]}, "(0, ζ, 0)": {"ζ = 0": [0, 0, 0, 23, 41, 62, 65, 89, 91, 91, 96, 96, 97, 99, 102, 102, 111, 125, 128, 137, 138, 148, 148, 149, 177, 184, 195, 200, 286, 287, 351, 354, 367, 380, 422, 425], "ζ = 1/4*": [23, 33, 44, 51, 54, 55, 57, 82, 90, 93, 96, 98, 100, 102, 107, 113, 113, 124, 124, 127, 134, 140, 144, 145, 175, 186, 191, 197, 296, 296, 339, 341, 383, 388, 417, 418], "ζ = 1/2": [40, 40, 52, 52, 79, 79, 79, 79, 94, 94, 95, 95, 102, 102, 109, 109, 114, 114, 120, 120, 126, 126, 144, 144, 181, 181, 192, 192, 316, 316, 318, 318, 402, 402, 404, 404]}, "(0, 0, ζ)": {"ζ = 0": [0, 0, 0, 23, 41, 62, 66, 89, 91, 91, 95, 97, 99, 102, 102, 111, 112, 125, 130, 135, 137, 138, 149, 151, 177, 184, 200, 207, 286, 287, 351, 354, 367, 367, 422, 432], "ζ = 1/4*": [22, 25, 29, 33, 37, 54, 61, 83, 90, 90, 95, 97, 99, 102, 105, 108, 121, 124, 128, 136, 138, 139, 148, 149, 174, 180, 200, 205, 286, 286, 354, 355, 367, 367, 424, 430], "ζ = 1/2": [33, 33, 34, 34, 43, 43, 71, 71, 90, 90, 98, 98, 102, 102, 102, 102, 119, 119, 136, 136, 138, 138, 149, 149, 174, 174, 202, 202, 286, 286, 355, 355, 368, 368, 427, 427]}}, "density_of_states": {"bin_width_cm-1": 25, "percent_of_modes": [2, 10, 8, 14, 19, 14, 1, 9, 2, 0, 0, 3, 3, 3, 3, 4, 5, 1]}, "mean_frequency_cm-1": 163, "mean_frequency_by_element_cm-1": {"K": 112, "Cu": 138, "S": 240}, "debye_temperature_of_the_mean_frequency_K": 313, "widest_gap_cm-1": 67, "branch_groups": [{"branches": 24, "range_cm-1": [0, 151], "kinetic_energy_percent": {"K": 45, "Cu": 42, "S": 13}}, {"branches": 4, "range_cm-1": [172, 219], "kinetic_energy_percent": {"S": 68, "K": 30}}, {"branches": 4, "range_cm-1": [286, 356], "kinetic_energy_percent": {"S": 94}}, {"branches": 4, "range_cm-1": [367, 432], "kinetic_energy_percent": {"S": 57, "Cu": 43}}], "zero_point_energy_meV_per_atom": 30.4, "vibrational_free_energy_meV_per_atom": {"50 K": 29, "100 K": 23, "200 K": 0, "298 K": -35, "600 K": -182, "1000 K": -437}, "vibrational_entropy_J_per_K_mol_atoms": {"50 K": 6.4, "100 K": 15.6, "200 K": 29.0, "298 K": 38.0, "600 K": 54.7, "1000 K": 67.3}, "isochoric_heat_capacity_J_per_K_mol_atoms": {"50 K": 9.8, "100 K": 16.6, "200 K": 21.6, "298 K": 23.2, "600 K": 24.5, "1000 K": 24.8}, "isochoric_specific_heat_at_298_K_J_per_g_K": 0.517, "mean_on_site_force_constant_N_per_m": {"K": 33, "Cu": 122, "S": 137}, "rms_displacement_along_one_axis_at_298_K_Å": {"K": 0.191, "Cu": 0.174, "S": 0.179}, "rms_displacement_along_one_axis_at_0_K_Å": {"K": 0.07, "Cu": 0.057, "S": 0.063}, "rms_displacement_by_axis_at_298_K_Å": {"K": {"a": 0.193, "b": 0.179, "c": 0.201}, "Cu": {"a": 0.19, "b": 0.152, "c": 0.179}, "S": {"a": 0.195, "b": 0.16, "c": 0.18}}}, "ground_state": {"method": "r²SCAN+rVV10", "program": "dft", "energy_above_hull_meV_per_atom": 24, "magnetic_order": "none"}, "notes_on_the_results": {"notes": ["The zone's boundary is listed only where a wave doubles the cell. The softest mode there has 50% of its kinetic energy on Cu, 26% on K and 24% on S, and moves the atoms mostly along b.", "The remaining notes are on the crystal's structure and ground state.", "Another structure of this formula, one from Alexandria in space group Cmcm, lies 12 meV per atom below the crystal."]}, "run_times": {"this_property": ["r²SCAN+rVV10 single point (12 atoms, 96 k-points): 23 s on 4 vCPUs (AMD EPYC).", "r²SCAN+rVV10 single point, 53 runs: from 10 s (12 atoms, 96 k-points) to 34 s (24 atoms, 48 k-points) on 16 vCPUs (AMD EPYC), summing to 18 min.", "r²SCAN DFPT permittivity and Born charges with their ground state (12 atoms, 48 k-points, further k-points of its own for the field's response): 45 s on 16 vCPUs (AMD EPYC).", "phonopy, phonon spectrum and thermal properties from given force constants (12 atoms): 2 s on 4 vCPUs (AMD EPYC).", "phonopy, phonon density of states from given force constants (12 atoms): 2 s on 4 vCPUs (AMD EPYC).", "phonopy, phonon dispersion from given force constants (12 atoms): 2 s on 4 vCPUs (AMD EPYC).", "Together these used 5.1 vCPU-hours."]}}